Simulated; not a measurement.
{"formula": "Mg2In2Se4S", "space_group": "P-3m1", "property": "one free layer's structure and bands, and the energy to peel it off the crystal", "method": {"name": "r²SCAN+rVV10, with HSE06 for the gap that is marked so", "program": "dft", "known_error": "In our tests its exfoliation energies lay within the wide scatter of measurements for three crystals and 35% under the one measurement for a fourth, the gaps of 11 monolayers were on average a fifth narrower than tunnelling spectra give on a substrate (which itself narrows them), and the ionisation energies of three dichalcogenides were within 0.15 eV of the usual values on a substrate, so that with the narrow gaps their affinities came out 0.4 to 0.6 eV too large, while wide-gap BN's ionisation energy was 1.5 eV too small. Those tests were all without HSE06."}, "notes": ["The layer's values leave out spin–orbit coupling.", "The shortest contact between the crystal's layers is Se–Se.", "The layer was relaxed with about 14 Å of vacuum between its images, keeping its symmetry, and wasn't tested for distortions or unstable vibrations. Its cell is converged to about 0.3% by its stress, with any steps made between relaxations in fixed cells.", "The space group and the ground state are the bulk crystal's, as are the sizes of the errors in the later notes, though their warnings about the method hold for the layer too.", "The remaining notes are on the crystal's structure and ground state.", "The gap in r²SCAN+rVV10 is typically 20 to 30% too narrow, by our tests."], "caution": "Some of these results are doubtful; see the notes after them.", "structure": {"free_layer": {"layer_group_in_its_standard_setting": "p-3m1", "cell": {"a": 3.977, "b": 3.977, "gamma": 120.0}, "columns": ["element", "x", "y", "height_Å"], "atoms": [["Mg", 0.3333, 0.6667, -1.471], ["Mg", 0.6667, 0.3333, 1.471], ["In", 0.6667, 0.3333, -5.313], ["In", 0.3333, 0.6667, 5.313], ["Se", 0.3333, 0.6667, -6.579], ["Se", 0.6667, 0.3333, -2.822], ["Se", 0.3333, 0.6667, 2.822], ["Se", 0.6667, 0.3333, 6.579], ["S", 0.0, 0.0, 0.0]], "relaxed_in": "r²SCAN+rVV10"}, "bulk_crystal": {"cell": {"a": 3.977, "c": 16.321}, "sites": [["Mg", "2d", "1/3", "2/3", 0.0901], ["In", "2d", "1/3", "2/3", 0.6745], ["Se", "2d", "1/3", "2/3", 0.403], ["Se", "2d", "1/3", "2/3", 0.8271], ["S", "1a", 0, 0, 0]], "relaxed_in": "r²SCAN+rVV10", "starting_structure": "a calculated one, made by putting other elements into a structure from the Materials Project or the Crystallography Open Database and relaxing it with the learned potential PET-OMat"}}, "values": {"exfoliation_energy_meV_per_Å2": 16.0, "exfoliation_energy_meV_per_atom": 24, "layer_band_gap_eV": 1.56, "layer_gap_is_direct": true, "layer_valence_top_at": "Γ", "layer_conduction_bottom_at": "Γ", "layer_band_gap_hse06_eV": 2.0, "layer_ionisation_energy_eV": 5.57, "layer_electron_affinity_eV": 4.0, "layer_magnetic_order": "none", "layer_thickness_between_outermost_nuclei_Å": 13.16, "layer_strain_when_freed_percent": 0.0, "layer_spacing_in_the_crystal_Å": 16.32, "shortest_contact_between_layers_Å": 3.91}, "ground_state": {"method": "r²SCAN+rVV10", "program": "dft", "energy_above_hull_meV_per_atom": 38, "magnetic_order": "none"}, "notes_on_the_results": {"notes": ["Where the edges lie is less sure than the gap, since other valleys may come close.", "In HSE06, by the DFT code, at the same positions and without spin–orbit coupling, the layer's gap is 2.00 eV, direct or nearly so. The crystal's gap in HSE06 is 1.67 eV."]}, "run_times": {"this_property": ["r²SCAN+rVV10 single point, 6 runs (9 atoms): from 8 s (36 k-points, cell with vacuum) to 15 s (72 k-points) on 4 vCPUs (AMD EPYC), summing to 60 s.", "r²SCAN+rVV10 relaxation in a fixed cell, 2 runs (9 atoms, 36 k-points, cell with vacuum): 15 s (4 steps) and 17 s (5 steps) on 4 vCPUs (AMD EPYC).", "r²SCAN+rVV10 single point with band energies, 2 runs (9 atoms, 36 k-points, cell with vacuum): 8 s (bands at 6 k-points) and 13 s (bands at 37 k-points) on 4 vCPUs (AMD EPYC).", "HSE06 single point (9 atoms, 36 k-points, cell with vacuum): 17 s on 16 vCPUs (AMD EPYC).", "HSE06 single point with band energies (9 atoms, 98 k-points, bands at 2 k-points): 39 s on 16 vCPUs (AMD EPYC).", "Together these used 22 vCPU-minutes."]}}